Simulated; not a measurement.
{"material": "amorphous Y₀.₈Ga₀.₂O₁.₅ on 4H-SiC", "family": "amorphous insulators on GaN and silicon carbide", "design": {"channel": "4H-SiC", "host": "Y", "guest": "Ga", "share": 0.2, "nitrogen": 0}, "what": "one cell of amorphous Y₀.₈Ga₀.₂O₁.₅", "formula": "Ga8Y32O60", "method": "Quenched from the melt with the learned potential PET-MAD, which also gave the vibrations, and relaxed with its cell in r²SCAN (our DFT code). The gap with vibrations is from one snapshot, so its difference from the gap at rest is noisy. A gap is at Γ. It passes over one filled level for every 20 anions, and up to as many empty ones that are spread over fewer than ten atoms. The optical permittivity is from r²SCAN in VASP.", "check_against_measurements": {"summary": "Barriers for holes were compared with 18 photoemission values from three groups, mostly of simple oxides on GaN. A change of insulator within one group's values was 0.63 eV off, against 1.03 eV for predicting no change, but among the metal oxides alone it was hardly better than predicting no change. Barriers for electrons failed the same check (1.6 eV off, no better than no change), and oxynitrides, the interface's own dipole and the other properties are unchecked.", "properties": {"barrier for holes": {"bar": "missed, with an error in a change of 0.63 eV, where 0.5 was allowed and predicting no change gives 1.03", "least_change_taken_as_resolved": "0.65 eV"}}, "failed": {"barrier for electrons": "an error in a change of 1.63 eV, against a bar of 0.50 and 1.60 for predicting no change"}}, "known_limit": "Against 12 measured cases on GaN and SiC, ten of this method's conduction edges were within about 0.8 eV, as often high as low. MgO's was about 3 eV too low, and that of an oxide of Al and Ti 1.5 eV too high. So a change in the barrier for electrons between insulators was no better than predicting none.", "caveats": ["By our own rule, a cell is partly crystallised if its cations' strongest Bragg peak is over half a perfect crystal's. Glassy ones have 0.15 to 0.4 of it, and some lie between.", "The hybrid's gaps of these glasses can miss those of real films by about 2 eV either way. Silica's is 9.9 eV against a measured 8.9 (Afanas'ev and Stesmans, 2000), and MgO's barriers on GaN are 2.3 eV for holes and 0.1 for electrons, against a measured 1.2 and 2.8 (Supardan and colleagues, 2019)."], "quench_ps": 14.1, "partly_crystallised": false, "density_g_cm3": 4.989, "optical_permittivity_zz": 3.711, "gap_ev": {"r2scan": 3.791, "hse06": 4.81, "dielectric_dependent_pbe0": 5.723, "dielectric_dependent_pbe0_with_vibrations": 5.674}, "cations": {"Ga": {"anions_around": 4.0, "median_bond_angstrom": 1.853}, "Y": {"anions_around": 6.375, "median_bond_angstrom": 2.298}}, "largest_force_left_ev_angstrom": 0.016, "structure_from_learned_potential": {"lattice_angstrom": [[11.351, 0.0, 0.0], [0.0, 11.351, 0.0], [0.0, 0.0, 11.351]], "sites_fractional": [["Ga", 0.2179, 0.6765, 0.449], ["O", 0.572, 0.4796, 0.7334], ["O", 0.9923, 0.1146, 0.4139], ["Y", 0.8899, 0.7831, 0.3872], ["Y", 0.5033, 0.24, 0.1442], ["Y", 0.2518, 0.201, 0.2651], ["Y", 0.9844, 0.6352, 0.1586], ["Y", 0.5331, 0.7127, 0.4149], ["O", 0.7555, 0.6785, 0.812], ["O", 0.6792, 0.9716, 0.8677], ["O", 0.8038, 0.5756, 0.0875], ["Y", 0.3021, 0.8533, 0.2017], ["O", 0.2786, 0.6747, 0.2993], ["Y", 0.8789, 0.3128, 0.7358], ["O", 0.6315, 0.3371, 0.271], ["Y", 0.1546, 0.3236, 0.9795], ["Y", 0.6495, 0.9224, 0.2166], ["O", 0.0104, 0.3492, 0.5828], ["Ga", 0.5116, 0.4349, 0.3335], ["Y", 0.8316, 0.0837, 0.5323], ["O", 0.4598, 0.2109, 0.8371], ["O", 0.6578, 0.805, 0.0534], ["Y", 0.3443, 0.0871, 0.9424], ["O", 0.1293, 0.5603, 0.5157], ["Y", 0.5917, 0.3511, 0.874], ["Ga", 0.007, 0.3183, 0.2098], ["O", 0.6571, 0.9857, 0.5861], ["O", 0.7004, 0.7828, 0.3367], ["Y", 0.3367, 0.5497, 0.1663], ["Ga", 0.7409, 0.2273, 0.3264], ["Ga", 0.0962, 0.8204, 0.983], ["O", 0.9666, 0.7157, 0.9758], ["Y", 0.9342, 0.5226, 0.5094], ["O", 0.922, 0.1314, 0.6991], ["Ga", 0.6816, 0.0716, 0.0013], ["Y", 0.0465, 0.0265, 0.7961], ["O", 0.6924, 0.0734, 0.3404], ["Y", 0.1445, 0.4659, 0.6894], ["O", 0.5163, 0.4819, 0.4857], ["O", 0.8638, 0.6932, 0.563], ["Y", 0.4966, 0.043, 0.4413], ["O", 0.9942, 0.587, 0.7203], ["O", 0.783, 0.462, 0.6295], ["O", 0.0865, 0.1997, 0.1283], ["O", 0.9532, 0.8365, 0.2111], ["Y", 0.9042, 0.5584, 0.8819], ["Y", 0.6169, 0.623, 0.1035], ["O", 0.0217, 0.9645, 0.9911], ["O", 0.5356, 0.0389, 0.0694], ["O", 0.5227, 0.5841, 0.2662], ["O", 0.4764, 0.8768, 0.3096], ["O", 0.5773, 0.4385, 0.0497], ["Y", 0.2836, 0.6638, 0.9143], ["O", 0.1975, 0.1608, 0.8367], ["O", 0.7717, 0.2688, 0.4777], ["Y", 0.4185, 0.5707, 0.6556], ["Y", 0.0329, 0.7667, 0.6583], ["O", 0.3606, 0.7137, 0.5308], ["O", 0.1737, 0.7261, 0.0911], ["O", 0.382, 0.3794, 0.2533], ["O", 0.1866, 0.0023, 0.2661], ["O", 0.2474, 0.6189, 0.7321], ["O", 0.9989, 0.434, 0.0969], ["O", 0.2535, 0.4875, 0.0003], ["O", 0.69, 0.2439, 0.7332], ["O", 0.8582, 0.2531, 0.217], ["Y", 0.7765, 0.384, 0.0862], ["O", 0.3326, 0.9104, 0.023], ["Y", 0.5012, 0.8502, 0.9407], ["Ga", 0.6941, 0.5851, 0.6921], ["O", 0.6112, 0.693, 0.5988], ["Y", 0.5803, 0.0841, 0.7342], ["O", 0.0362, 0.3822, 0.8401], ["Y", 0.1528, 0.9895, 0.4694], ["O", 0.2136, 0.1854, 0.4951], ["O", 0.1699, 0.8149, 0.8397], ["O", 0.3449, 0.9779, 0.5356], ["Y", 0.6231, 0.3443, 0.5781], ["O", 0.4354, 0.7293, 0.8043], ["O", 0.7995, 0.0049, 0.0918], ["Y", 0.7566, 0.8291, 0.6548], ["O", 0.1041, 0.3384, 0.3337], ["O", 0.8971, 0.9108, 0.533], ["O", 0.4313, 0.1441, 0.2958], ["O", 0.9293, 0.5991, 0.3346], ["Y", 0.9885, 0.0247, 0.1749], ["O", 0.1405, 0.9437, 0.6566], ["O", 0.3227, 0.3905, 0.6692], ["Ga", 0.067, 0.252, 0.4685], ["O", 0.6701, 0.2289, 0.0188], ["O", 0.4314, 0.6826, 0.0548], ["Y", 0.323, 0.2066, 0.663], ["O", 0.4979, 0.1887, 0.5772], ["O", 0.425, 0.9762, 0.7942], ["O", 0.3206, 0.2246, 0.0761], ["Y", 0.3217, 0.8529, 0.6857], ["O", 0.7902, 0.4026, 0.8943], ["O", 0.1076, 0.7972, 0.464], ["Y", 0.8271, 0.8516, 0.9547], ["O", 0.9114, 0.8733, 0.7768]]}, "structure_after_r2scan": {"lattice_angstrom": [[11.281, -0.24, -0.015], [-0.24, 11.446, -0.204], [-0.015, -0.204, 11.254]], "sites_fractional": [["Ga", 0.2159, 0.6708, 0.4475], ["O", 0.5723, 0.4844, 0.7394], ["O", 0.9868, 0.1098, 0.3973], ["Y", 0.8804, 0.7739, 0.3841], ["Y", 0.5056, 0.2337, 0.1463], ["Y", 0.2531, 0.2008, 0.265], ["Y", 0.9949, 0.6398, 0.1557], ["Y", 0.5305, 0.7176, 0.4171], ["O", 0.7596, 0.6851, 0.8112], ["O", 0.6823, 0.9742, 0.8659], ["O", 0.811, 0.5846, 0.0863], ["Y", 0.3039, 0.8504, 0.1994], ["O", 0.2664, 0.673, 0.2924], ["Y", 0.8722, 0.3135, 0.7283], ["O", 0.6279, 0.3373, 0.2818], ["Y", 0.1528, 0.3243, 0.9753], ["Y", 0.6528, 0.9258, 0.2148], ["O", 0.0016, 0.3461, 0.5738], ["Ga", 0.5082, 0.4334, 0.3384], ["Y", 0.8243, 0.0799, 0.5182], ["O", 0.4572, 0.208, 0.8427], ["O", 0.6619, 0.8071, 0.0505], ["Y", 0.3341, 0.0826, 0.9385], ["O", 0.134, 0.5485, 0.5097], ["Y", 0.5893, 0.3567, 0.8793], ["Ga", 0.0113, 0.3227, 0.2098], ["O", 0.651, 0.9822, 0.5818], ["O", 0.6957, 0.7684, 0.3137], ["Y", 0.3422, 0.5449, 0.1686], ["Ga", 0.74, 0.2357, 0.3321], ["Ga", 0.1044, 0.8252, 0.9728], ["O", 0.97, 0.7198, 0.9707], ["Y", 0.9357, 0.5231, 0.5091], ["O", 0.9087, 0.1314, 0.6927], ["Ga", 0.6909, 0.075, 0.0038], ["Y", 0.0348, 0.0394, 0.7935], ["O", 0.694, 0.0782, 0.3404], ["Y", 0.1449, 0.4579, 0.6835], ["O", 0.5138, 0.4781, 0.4928], ["O", 0.8606, 0.6936, 0.5647], ["Y", 0.492, 0.0413, 0.4403], ["O", 0.9976, 0.5838, 0.7122], ["O", 0.7808, 0.4657, 0.6305], ["O", 0.083, 0.2016, 0.1253], ["O", 0.954, 0.836, 0.2154], ["Y", 0.9004, 0.5637, 0.874], ["Y", 0.6267, 0.6338, 0.1208], ["O", 0.0339, 0.9662, 0.9891], ["O", 0.5463, 0.0336, 0.0765], ["O", 0.5178, 0.5816, 0.2751], ["O", 0.4802, 0.8762, 0.3112], ["O", 0.5857, 0.4457, 0.0592], ["Y", 0.2883, 0.6619, 0.9175], ["O", 0.194, 0.1657, 0.8373], ["O", 0.7674, 0.2668, 0.4892], ["Y", 0.4207, 0.5698, 0.6571], ["Y", 0.03, 0.7687, 0.664], ["O", 0.3609, 0.7085, 0.531], ["O", 0.1743, 0.7319, 0.0827], ["O", 0.3797, 0.3747, 0.2527], ["O", 0.1872, 0.9989, 0.2653], ["O", 0.2536, 0.6032, 0.7389], ["O", 0.0059, 0.4374, 0.0999], ["O", 0.2592, 0.4858, 0.0006], ["O", 0.682, 0.251, 0.737], ["O", 0.8552, 0.2763, 0.2264], ["Y", 0.7805, 0.3938, 0.0884], ["O", 0.3321, 0.9077, 0.0196], ["Y", 0.5052, 0.8546, 0.9414], ["Ga", 0.695, 0.5898, 0.6882], ["O", 0.6131, 0.6952, 0.5976], ["Y", 0.58, 0.0858, 0.7365], ["O", 0.0361, 0.3787, 0.835], ["Y", 0.1474, 0.9848, 0.4707], ["O", 0.2048, 0.1798, 0.5002], ["O", 0.1741, 0.8016, 0.8283], ["O", 0.3375, 0.9712, 0.5302], ["Y", 0.6155, 0.344, 0.582], ["O", 0.4374, 0.733, 0.8029], ["O", 0.8081, 0.0093, 0.0924], ["Y", 0.7551, 0.8365, 0.6567], ["O", 0.1128, 0.3337, 0.3344], ["O", 0.8923, 0.9111, 0.5263], ["O", 0.4308, 0.1432, 0.2983], ["O", 0.9327, 0.5977, 0.3327], ["Y", 0.9974, 0.0226, 0.1809], ["O", 0.1374, 0.9535, 0.6637], ["O", 0.3234, 0.3843, 0.6688], ["Ga", 0.0641, 0.2476, 0.4629], ["O", 0.6719, 0.2309, 0.0195], ["O", 0.4352, 0.6869, 0.065], ["Y", 0.3193, 0.2032, 0.6666], ["O", 0.4947, 0.183, 0.5823], ["O", 0.4246, 0.9751, 0.7941], ["O", 0.3227, 0.2158, 0.078], ["Y", 0.3185, 0.8506, 0.6839], ["O", 0.7912, 0.4053, 0.8953], ["O", 0.1115, 0.7903, 0.4778], ["Y", 0.8313, 0.85, 0.9563], ["O", 0.9118, 0.8784, 0.7774]]}, "run_times": ["r²SCAN and HSE06 on the channel's crystal in our DFT code (8 atoms): 8 s on 16 vCPUs (Intel Xeon).", "melt, quench and vibrations of the glass with PET-MAD, 6 runs (100 atoms): 1,269 to 1,953 s each on 4 vCPUs (AMD EPYC).", "r²SCAN relaxation of the glass in our DFT code, 6 runs (100 atoms): 99 to 642 s each on 16 vCPUs (AMD EPYC, Intel Xeon).", "levels of the glass in our DFT code, once with HSE06 and twice with dielectric-dependent PBE0, 6 runs (100 atoms): 203 to 307 s each on 16 vCPUs (AMD EPYC).", "melt and quench of the insulator on the channel with PET-MAD, 10 runs (280 atoms): 1,130 to 2,402 s each on 16 vCPUs (AMD EPYC).", "r²SCAN relaxation of the stack in our DFT code, 10 runs (376 atoms): 203 to 528 s each on 16 vCPUs (AMD EPYC, Intel Xeon)."]}